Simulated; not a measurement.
{"formula": "C12H11IO", "space_group": "P-1", "property": "relaxed structure and formation energy", "method": {"name": "r²SCAN+rVV10", "program": "dft", "known_error": "On molecular and organic crystals with hydrogen in our tests, none with a Hubbard U, it put 14 formation energies 0.1 eV per atom below their measured enthalpies, and made volumes 5% too small, on average. Its competing phases and elements may have used any of our builds. Put on one zero, their energies agreed within 0.13 meV per atom in nine of ten, but about one magnetic run in fifty ended in another state."}, "notes": ["The values with spin–orbit coupling rest on a further run, with no atom moved. All the others leave it out.", "The hull is built from a list of measured and predicted phases of these elements, in the same method. Most of those were relaxed by a learned potential and then loosely by DFT, which in a few left the potential's cell as it was.", "The formation energy leaves out zero-point energy, which matters with so much hydrogen.", "The cohesive energy is relative to free atoms, and not to free molecules.", "An organic compound can lie far above the hull and still keep, since its bonds change only over high barriers.", "The groups are judged by their atoms' distances, and leave out bonds to metals.", "A label such as C1 counts that element's sites, in the structure's order.", "The formation energy is relative to graphite, H₂ molecules, O₂ molecules and solid I₂.", "Our list of phases has no other structure of this formula, so none was compared.", "In a crystal of molecules, the gap in r²SCAN+rVV10 was typically 35 to 45% narrower than by G₀W₀ in our tests."], "values": {"formation_energy_eV_per_atom": -0.041, "energy_above_hull_meV_per_atom": 206, "cohesive_energy_eV_per_atom": 4.94, "band_gap_eV": 3.74, "gap_is_direct": false, "least_direct_gap_eV": 3.78, "density_g_per_cm3": 1.95, "volume_Å3_per_atom": 10.14, "magnetic_order": "none", "formation_energy_with_spin_orbit_eV_per_atom": -0.041, "band_gap_with_spin_orbit_eV": 3.69, "least_direct_gap_with_spin_orbit_eV": 3.74, "covalent_groups_of_non_metals_per_formula_unit": {"C12H11IO": 1}, "dimensions_of_bonding": 0, "is_polar": false, "nearest_neighbours_Å": {"C–H": 1.08, "C–C": 1.33, "C–O": 1.43, "C–I": 2.09}, "neighbours": {"C1": "1 H at 1.10 Å, 1 O at 1.43 Å and 2 C at 1.50 and 1.55 Å", "C2 and C8": "3 C at 1.39 to 1.50 Å", "C3, C5, C6 and C9": "1 H at 1.08 to 1.09 Å and 2 C at 1.39 to 1.40 Å (C–C–C 119 to 121°)", "C4": "2 H at 1.09 and 1.10 Å (108° apart), 1 O at 1.43 Å and 1 C at 1.50 Å (O–C–C 106°)", "C7": "1 H at 1.09 Å and 3 C (1 at 1.52, 1 at 1.54 and 1 at 1.55 Å)", "C10": "3 C (1 at 1.33, 1 at 1.50 and 1 at 1.52 Å)", "C11": "2 H at 1.09 Å (107° apart) and 2 C at 1.50 and 1.54 Å (C–C–C 104°)", "C12": "1 H at 1.08 Å, 1 C at 1.33 Å and 1 I at 2.09 Å (C–C–I 123°)", "H1, H2, H3, H4, H5, H6, H7, H8, H9, H10 and H11": "1 C at 1.08 to 1.10 Å", "O": "2 C at 1.43 Å (108° apart)", "I": "1 C at 2.09 Å"}, "lowest_mixture_of_other_formulas": [{"formula": "CH4", "space_group": "I-43m", "share_of_atoms": 0.433, "formation_energy_eV_per_atom": -0.258, "structure_is_from": "the Materials Project"}, {"formula": "C", "share_of_atoms": 0.393}, {"formula": "(H3O)I·2H2O", "space_group": "Cc", "share_of_atoms": 0.147, "formation_energy_eV_per_atom": -0.923, "structure_is_by_analogy": true}, {"formula": "I2", "share_of_atoms": 0.027}], "energy_above_that_mixture_meV_per_atom": 206}, "structure": {"cell": {"a": 6.538, "b": 8.521, "c": 9.637, "alpha": 108.2, "beta": 89.8, "gamma": 95.89}, "sites": [["C", "2i", 0.0265, 0.3881, 0.1621], ["C", "2i", 0.011, 0.6753, 0.7101], ["C", "2i", 0.0549, 0.1892, 0.4655], ["C", "2i", 0.1058, 0.8242, 0.0415], ["C", "2i", 0.1171, 0.2369, 0.3451], ["C", "2i", 0.1324, 0.7697, 0.4708], ["C", "2i", 0.1849, 0.5601, 0.8681], ["C", "2i", 0.1988, 0.6349, 0.6479], ["C", "2i", 0.2607, 0.6819, 0.527], ["C", "2i", 0.2677, 0.7067, 0.9974], ["C", "2i", 0.3086, 0.5407, 0.728], ["C", "2i", 0.4562, 0.726, 0.0546], ["H", "2i", 0.0789, 0.8659, 0.1588], ["H", "2i", 0.1517, 0.4894, 0.1854], ["H", "2i", 0.1519, 0.1198, 0.5102], ["H", "2i", 0.1494, 0.9353, 0.0082], ["H", "2i", 0.1807, 0.8087, 0.3777], ["H", "2i", 0.1685, 0.446, 0.8981], ["H", "2i", 0.2613, 0.2035, 0.2938], ["H", "2i", 0.3024, 0.4094, 0.6632], ["H", "2i", 0.4073, 0.6525, 0.4777], ["H", "2i", 0.4288, 0.358, 0.9873], ["H", "2i", 0.4708, 0.588, 0.7522], ["O", "2i", 0.08, 0.2653, 0.0317], ["I", "2i", 0.4282, 0.067, 0.7719]], "relaxed_in": "r²SCAN+rVV10", "before_relaxation": {"source": "a measured one from the Crystallography Open Database", "space_group": "P-1", "cell": {"a": 6.625, "b": 8.867, "c": 9.748, "alpha": 107.36, "beta": 91.18, "gamma": 95.67}, "sites": [["C", "2i", 0.0166, 0.3896, 0.1686], ["C", "2i", 0.0184, 0.6761, 0.7079], ["C", "2i", 0.0469, 0.1913, 0.4645], ["C", "2i", 0.1066, 0.8118, 0.0345], ["C", "2i", 0.1098, 0.2394, 0.3478], ["C", "2i", 0.1347, 0.7717, 0.4775], ["C", "2i", 0.193, 0.5646, 0.8649], ["C", "2i", 0.2029, 0.6397, 0.6494], ["C", "2i", 0.2628, 0.6883, 0.5316], ["C", "2i", 0.2726, 0.7064, 0.9915], ["C", "2i", 0.3119, 0.5475, 0.7286], ["C", "2i", 0.4599, 0.7325, 0.0476], ["H", "2i", 0.0916, 0.8398, 0.1376], ["H", "2i", 0.1168, 0.4838, 0.1973], ["H", "2i", 0.1287, 0.1335, 0.5036], ["H", "2i", 0.1363, 0.9087, 0.0084], ["H", "2i", 0.1727, 0.8042, 0.3985], ["H", "2i", 0.1806, 0.466, 0.8914], ["H", "2i", 0.2336, 0.2158, 0.3082], ["H", "2i", 0.3081, 0.4368, 0.6718], ["H", "2i", 0.386, 0.665, 0.4908], ["H", "2i", 0.451, 0.342, 0.9913], ["H", "2i", 0.4524, 0.5922, 0.7526], ["O", "2i", 0.0735, 0.2776, 0.0413], ["I", "2i", 0.4317, 0.0692, 0.7817]]}}, "measured": ["Measured at an unlisted temperature: a = 6.625 Å, b = 8.867 Å, c = 9.748 Å, α = 107.36°, β = 91.18° and γ = 95.67° (Gu et al., Organic & biomolecular chemistry, 2013; COD 7153129). The relaxed volume is 6.6% smaller. In the measured cell, the relaxed fractional coordinates put every atom but H within 0.14 Å of its measured place, and every H within 0.29 Å. A measured place of H is often rough, above all where it was found with X-rays, which hardly see H and put it too near the atom that it is bonded to."], "notes_on_the_results": {"notes": ["DFT reaches this structure both by itself and after a learned potential has taken the relaxation's first steps. No distortion of lower symmetry was looked for, except any that an order of spins or orbitals brings, so the crystal may be unstable against one.", "Its volume ends 7% smaller than in the measured structure from which it began. The calculation leaves out thermal and zero-point expansion.", "The strongest bonds, judged by their lengths, form separate C₁₂H₁₁OI groups, and the shortest contact between those is H–H at 2.21 Å. Between atoms other than H it is C–O at 3.14 Å.", "No moments survive from a start with parallel spins.", "The band gap is indirect, from a point near k = (0.29, −0.29, 0.45) to the zone-boundary point k = (0.5, 0, 0). The least direct gap lies at a point near k = (0.44, −0.2, 0.2). Here k is in the reciprocal axes of the conventional cell."]}, "run_times": {"relaxation_and_ground_state": ["The learned potential PET-MAD, first guess at the structure, which DFT may not use (50 atoms): 22 s on 4 vCPUs (Intel Xeon).", "r²SCAN+rVV10 single point, 3 runs (50 atoms): from 5 s (18 k-points) to 14 s (24 k-points, spin-polarised) on 16 vCPUs (AMD EPYC), summing to 30 s.", "r²SCAN+rVV10 relaxation, 5 runs (50 atoms): from 8 s (24 k-points, 2 steps) to 51 s (24 k-points, 14 steps) on 16 vCPUs (AMD EPYC), summing to 2.0 min.", "r²SCAN+rVV10 single point with band energies, 3 runs (50 atoms, 24 k-points): from 9 s (bands at 15 k-points) to 17 s (bands at 92 k-points) on 16 vCPUs (AMD EPYC), summing to 38 s.", "r²SCAN+rVV10+SOC single point with band energies (50 atoms, 18 k-points, bands at 14 k-points): 15 s on 16 vCPUs (AMD EPYC).", "Together these used 56 vCPU-minutes."]}}